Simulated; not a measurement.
{"formula": "Rb2KCd2Cl7", "space_group": "I4/mmm", "property": "Bader charges", "method": {"name": "r²SCAN+rVV10, with Bader's analysis of the density", "program": "our DFT code", "known_error": "In our tests on over 100 crystals, our DFT code's and VASP's mean charges of an element differed by 0.01 e in the median, and by about 0.3 e at most, in perchlorates, where our DFT code's match a calculation with all the electrons."}, "notes": ["A Bader charge is not an oxidation state: in a salt it's usually smaller, and in an alloy it also counts how the atoms share the space.", "Our own script averages the atoms' charges, and gives any maximum of the density on a bond between two like atoms of a non-metal or metalloid to those atoms.", "The remaining notes are on the crystal's structure and ground state.", "The gap of a halide in r²SCAN+rVV10 is typically 25 to 35% too narrow, by our tests."], "structure": {"cell": {"a": 5.167, "c": 26.185}, "sites": [["Rb", "4e", 0, 0, 0.1794], ["K", "2a", 0, 0, 0], ["Cd", "4e", 0, 0, 0.3999], ["Cl", "2b", 0, 0, 0.5], ["Cl", "4e", 0, 0, 0.3023], ["Cl", "8g", 0, 0.5, 0.0936]], "relaxed_in": "r²SCAN+rVV10", "starting_structure": "a calculated one from the Alexandria database"}, "values": {"mean_charges_e": {"Rb": 0.88, "K": 0.9, "Cd": 1.23, "Cl": -0.73}, "mean_basin_volumes_Å3": {"Rb": 29.1, "K": 23.7, "Cd": 15.1, "Cl": 32.8}}, "ground_state": {"method": "r²SCAN+rVV10", "program": "our DFT code", "energy_above_hull_meV_per_atom": 34, "magnetic_order": "none"}, "notes_on_the_results": {"notes": ["The basins leave out 2% of the cell, where the density is under 0.001 electrons per bohr³."]}, "run_times": {"this_property": ["Our DFT code, r²SCAN+rVV10 single point with Bader charges (12 atoms, 100 k-points): 33 s on 4 vCPUs (Intel Xeon)."]}}